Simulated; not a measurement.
{"formula": "MgNi4O8", "space_group": "R-3m", "property": "orbital make-up of the electronic states", "method": {"name": "r²SCAN+U (U = 2.4 eV on Ni), with Löwdin's projections of the states", "program": "our DFT code", "known_error": "In our tests on eleven compounds of Cr to Ni, VASP's U, which acts on other orbitals than our DFT code's, gave the d states 1 to 9 points more of the valence edge, in one made the lowest empty state another band's, and moved the d states' centre up by up to 0.4 eV and the anion's p down by up to 0.6 in the five where those were compared, while another choice of orbitals often changes a share by 10 to 60% of itself."}, "notes": ["Our DFT code projects the states on free atoms' orbitals, made orthogonal by Löwdin's method, and our own script averages over energy, so counts and shares are approximate.", "A shell's centre is the mean energy of the middle 80% of its filled states, over all its element's atoms, and its marks are the means around their 10% and 90% points. Its count includes its share of the bonds, so a formally empty shell has one too.", "What a shell has below the lowest energy that is counted, as in the 2s bands of N, O and F, is left out, so its count can be short.", "Energies are from the valence-band top, and states are counted down to −12 eV. A shell may have gaps between its marks, so its centre is a mean and needn't be a level. Weight in a distant band can pull a mark far out, and the centre too.", "The U lowers the filled states of the shell that it acts on and raises the empty ones, so these figures depend on its size.", "The shares of the highest filled and the lowest empty state are means over any states that are degenerate with them. Those within 0.3 eV can differ, since a flatter band nearby can outweigh that state.", "The rest of the states lies in shells that aren't named, such as most elements' outer s, or in no orbital, as between the atoms. Most metals' empty p shells aren't projected on, so their neighbours' counts and shares take in part of that weight.", "The remaining notes are on the crystal's structure and ground state.", "In our tests on oxides of divalent Mn or Ni, the gap in r²SCAN with a U was mostly too narrow, by up to 1.8 eV.", "r²SCAN+U can choose the wrong magnetic order, or give one to a crystal that really has none."], "values": {"filled_shells": {"Ni 3d": {"electrons_per_atom": 8.0, "centre_eV": -3.42, "lower_mark_eV": -5.8, "upper_mark_eV": -1.1}, "O 2p": {"electrons_per_atom": 4.9, "centre_eV": -3.11, "lower_mark_eV": -5.8, "upper_mark_eV": -0.8}}, "shares_within_0.3_eV_of_the_valence_band_top_percent": {"O 2p": 67, "Ni 3d": 30, "the rest": 3}, "shares_within_0.3_eV_of_the_conduction_band_bottom_percent": {"Ni 3d": 51, "O 2p": 45, "the rest": 4}, "shares_of_the_highest_filled_state_percent": {"O 2p": 68, "Ni 3d": 30, "the rest": 2}, "shares_of_the_lowest_empty_state_percent": {"Ni 3d": 56, "O 2p": 38, "the rest": 6}}, "structure": {"cell": {"a": 5.657, "c": 14.46}, "sites": [["Mg", "3a", 0, 0, 0], ["Ni", "3b", 0, 0, 0.5], ["Ni", "9e", 0.5, 0, 0], ["O", "6c", 0, 0, 0.2679], ["O", "18h", 0.1535, 0.8465, 0.5972]], "relaxed_in": "r²SCAN+U (U = 2.4 eV on Ni)", "starting_structure": "a calculated one from the Materials Project"}, "ground_state": {"method": "r²SCAN+U", "program": "our DFT code", "energy_above_hull_meV_per_atom": 57, "magnetic_order": "antiferromagnetic"}, "run_times": {"this_property": ["Our DFT code, r²SCAN+U single point with density of states (26 atoms, 5×5×5 k-mesh, 12×12×12 k-mesh for the density of states, spin-polarised): 83 s on 16 vCPUs (AMD EPYC)."]}}